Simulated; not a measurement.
{"formula": "NaOs(PO4)2", "space_group": "C2/m", "property": "band gap", "method": {"name": "HSE06, without phonons or spin–orbit coupling", "program": "dft", "known_error": "In our one test on a magnet of a 4d or 5d metal HSE06's gap was about 2 eV wider than the measured one, and in 44 magnetic insulators of 3d metals it missed by 0.7 eV on average."}, "notes": ["Whether the gap is direct is judged in the zone of the magnetic cell, which is twice as large as the crystal's primitive cell and folds its bands.", "Spin–orbit coupling, which is left out, may change this gap.", "The remaining notes are on the crystal's structure and ground state.", "The magnetic orders were compared without spin–orbit coupling, which is strong on Os, and can change which is lowest.", "r²SCAN can choose the wrong magnetic order, or give one to a crystal that really has none."], "caution": "The crystal's structure or ground state is in some doubt; see the notes after the results.", "values": {"band_gap_eV": 2.34, "gap_type": "direct", "least_direct_gap_eV": 2.34, "band_gap_with_spin_orbit_eV": null}, "structure": {"cell": {"a": 8.021, "b": 5.215, "c": 7.297, "beta": 90.13}, "sites": [["Na", "2a", 0, 0, 0], ["Os", "2c", 0, 0, 0.5], ["P", "4i", 0.3544, 0, 0.2825], ["O", "4i", 0.2357, 0, 0.4515], ["O", "4i", 0.2757, 0, 0.1004], ["O", "8j", 0.0301, 0.2597, 0.6903]], "relaxed_in": "r²SCAN", "starting_structure": "a calculated one from the Alexandria database"}, "ground_state": {"method": "r²SCAN", "program": "dft", "energy_above_hull_meV_per_atom": 35, "band_gap_eV": 1.08, "band_gap_with_spin_orbit_eV": 1.01, "magnetic_order": "antiferromagnetic"}, "notes_on_the_results": {"notes": ["HSE06 with spin–orbit coupling isn't set up here for magnets. The change that the coupling makes in r²SCAN would leave a gap of 2.27 eV, but what it does to this partly filled shell there needn't hold in HSE06.", "The remaining notes are on the crystal's structure and ground state.", "In its magnetic order, a distortion strains the crystal by up to 0.2% and shifts atoms by up to 0.03 Å, which is averaged out in the structure that is given."]}, "run_times": {"this_property": ["HSE06 single point with band energies (24 atoms, 30 k-points, bands at 6 k-points, spin-polarised): 44 s on 16 vCPUs (Intel Xeon)."]}}